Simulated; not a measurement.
{"what": "Modifying a surface, as before an etch: OH replaced by Cl, on hydroxylated bixbyite Y₂O₃(111), with 3.1 bridging OH per nm²", "coverage": "6 exchanges in the cell, which is 3.1 per nm², or 6 for each (1×1) cell of the unreconstructed face", "series": "The coverage changes, through 1, 2, 4 and 6 in the cell.", "method": "Plane-wave PAW DFT in our DFT code, with a smooth cutoff centred on 570 eV, a Γ-centred 2×2 mesh, a dipole correction, and Gaussian smearing of 0.02 eV, extrapolated to zero. Slabs and gases were relaxed in r²SCAN+rVV10. RPBE, rev-vdW-DF2 and HSE06 are single points on the r²SCAN+rVV10 structures and lattice, and of those only rev-vdW-DF2 has dispersion. The cell keeps the untreated lattice, so a modified layer can be strained. Energies have no zero-point, thermal or spin–orbit terms, and none is a barrier. Each slab's energy had a search for lower electronic states, spin-polarised ones included (a lighter one in HSE06). Each gas is the lowest of a few shapes, in each functional's own lowest spin, which needn't be the measured ground state.", "starting_surface": "Y₄₈H₁₂O₇₈, over 194.0 Å². The slab was cut from the bulk crystal, with 3 trilayers, of which the lowest is held. Water was split on it, at places that were sought with the learned potential PET-MAD and ranked in r²SCAN+rVV10. Its back has the same ending, which is held too.", "search": "Basin hopping with short anneals, on the learned potentials PET-MAD-XS and PET-MAD-S (1.6), which have no spin, tried 9,455 structures, with the added atoms on the surface, in its bonds and beneath it. The lowest structures from other starting surfaces and with other added elements were also tried here, first on a learned potential. The surface's own atoms could move, but none was added or lost beyond the exchange, which fixes only the net composition. A structure didn't count if a molecule had come off (but for a hydride that hydrogen bonds hold), if two like added atoms had bonded, if one lay among the held atoms, or if it stood over 6 Å above the starting top. DFT calculated 16 of them and relaxed 9, with PET-MAD-S choosing the optimiser's steps. The lowest in this cell needn't be the real surface's form, nor one that it can reach.", "known_errors": "This surface's values haven't been checked against measurements. On elemental metals, r²SCAN+rVV10 overbound 14 measured adatoms by a mean 12% of their bonds (0.41 eV), and RPBE erred by 5%. Against nine measured enthalpies of reactions among main-group gases, the bare electronic energies were off by a mean 2% (0.16 eV) in r²SCAN+rVV10, 8% in RPBE, 5% in rev-vdW-DF2 and 2% in HSE06. Against four of tungsten's fluorides, which also lack spin–orbit coupling, r²SCAN+rVV10 overbound by a mean 7% (0.9 eV). Removal energies haven't been checked against measurements, and aren't etch rates. They can jump by several eV between coverages, with how well the hole heals. Of about 1,600 whose remaining atoms another calculation also reached, a fifth were over 10% lower with the rest in its lowest known form. RPBE's removal energies can be far below the others'. In one test each on Si, TiN and HfO₂, relaxing the slabs in RPBE at its own volume raised them by 1, 5 and 19% (up to 0.65 eV), which closed under a fifth of that difference. A second search, twice as hard and from another seed, ended over 0.05 eV a cell above or below the first in 3 of 78 plain overlayers, and in 33 of 76 rebuilt layers. Those 33 differed by a median 3% of the mean reaction energy (0.04 eV), and four by over 10%. On the same structures and one k-point, VASP differed from our DFT code by a mean 0.7% in both 173 reaction energies (0.01 eV) and 100 removal energies (0.03 eV).", "lowest_structure_in_r²SCAN+rVV10": "The added atoms lie on the surface, and break none of its back bonds.", "reaction_energies_eV (negative is downhill)": [{"reaction": "OH(surface) + HCl(g) → Cl(surface) + H₂O(g)", "mean_from_the_starting_surface": {"r²SCAN+rVV10": -0.73, "RPBE": -0.59, "rev-vdW-DF2": -0.65, "HSE06": -0.73}, "methods_on_its_sign": "they agree", "mean_from_4_to_6_in_the_cell": {"r²SCAN+rVV10": -0.35, "RPBE": -0.23, "rev-vdW-DF2": -0.3, "HSE06": -0.33}}, {"reaction": "OH(surface) + 1/2 Cl₂(g) → Cl(surface) + 1/2 O₂(g) + 1/2 H₂(g)", "mean_from_the_starting_surface": {"r²SCAN+rVV10": 0.79, "RPBE": 0.87, "rev-vdW-DF2": 0.91, "HSE06": 0.91}, "methods_on_its_sign": "they agree"}], "taking_off_an_atom": {"about": "The energy to take one atom of the surface into the gas, alone or with ligands from within 5 Å. PET-MAD-S ranked up to 12 unlike atoms that have enough within that reach, mostly with only their own and the nearest others, and DFT relaxed what the easiest of those left behind. That had no further search, so each value is an upper bound on its reaction's energy in this cell. A lone atom was taken from a modified site. Bonds and moves are net changes, since a like atom can drop into the hole. Only these products were tried.", "from_this_surface": [{"leaves_as": "YCl₃(g)", "its_unpaired_electrons_in_r²SCAN+rVV10": 0, "energy_eV": {"r²SCAN+rVV10": 8.8, "RPBE": 5.85, "rev-vdW-DF2": 8.08, "HSE06": 7.48}, "methods_on_the_sign": "they agree", "bonds_cut": {"Y–O": 3, "Y–Cl": 6}, "its_ligands": "It had 3 of its 3 ligands already.", "atoms_tried": 4, "largest_move_of_the_rest_Å": 0.31}]}, "the_modified_layer": {"about": "All in r²SCAN+rVV10, as means over each group. For the surface's own atoms, two numbers are the values before and after the modification. Bonds are judged by distance. A back bond joins two of the starting surface's atoms, other than H and terminal groups, and counts as broken once it's 25% longer or another atom has gone into it. ICOHP (more negative for a stronger covalent bond, and not a bond energy) and the bond order ICOBI come from our DFT code's own, still provisional projection, and compare only between bonds of the same elements. Bader's charges are left out where their basins are in doubt. Löwdin's depend on the projection, and show only trends. An H on an anion can lie near enough to Y to count as bonded to it, here and in the removals, which is only a contact.", "added_atoms": [{"atoms": "6 Cl, bonded to 3 Y", "height_over_those_Å": 1.8, "Bader_charge_e": -0.79, "Löwdin_charge_e": -0.35, "Cl–Y": {"length_Å": 2.84, "range_Å": [2.77, 3.04], "ICOHP_eV": -2.29, "ICOBI": 0.33}}], "lowest_and_highest_added_atom_over_the_starting_top_Å": [-0.54, -0.45], "mean_distance_to_the_nearest_like_added_atom_Å": {"Cl": 3.69}, "the_surface's_atoms": [{"atoms": "9 Y, bonded to 1 Cl of the added atoms", "rise_Å": -0.01, "Bader_charge_e": [2.22, 2.21], "change_of_Löwdin_charge_e": -0.05, "back_bonds_an_atom": {"before": 6.0, "kept": 5.0, "lost_in_the_exchange": 1.0}, "kept_back_bonds": {"to": "O", "length_Å": [2.277, 2.268], "ICOHP_eV": [-3.65, -3.7], "ICOBI": [0.497, 0.497]}}, {"atoms": "3 Y, bonded to 2 Cl of the added atoms", "rise_Å": -0.02, "Bader_charge_e": [2.24, 2.2], "change_of_Löwdin_charge_e": -0.11, "back_bonds_an_atom": {"before": 6.0, "kept": 4.0, "lost_in_the_exchange": 2.0}, "kept_back_bonds": {"to": "O", "length_Å": [2.239, 2.224], "ICOHP_eV": [-3.99, -4.08], "ICOBI": [0.531, 0.55]}}, {"atoms": "1 Y, bonded to 3 Cl of the added atoms", "rise_Å": -0.01, "Bader_charge_e": [2.23, 2.15], "change_of_Löwdin_charge_e": -0.19, "back_bonds_an_atom": {"before": 6.0, "kept": 3.0, "lost_in_the_exchange": 3.0}, "kept_back_bonds": {"to": "O", "length_Å": [2.193, 2.162], "ICOHP_eV": [-4.52, -4.74], "ICOBI": [0.613, 0.667]}}], "broken_back_bonds_in_the_cell": 0}, "levels_eV": {"about": "The edges are the highest filled and lowest empty levels on the mesh, from the vacuum over the top face. The whole slab's are often states of its untreated back, so the upper half's take only levels with a third or more of their weight above about the starting slab's middle, and can jump by 1 eV or more as a level crosses that share. They are a thin slab's, which may be surface states, and aren't the bulk's ionisation energy or electron affinity.", "edges": {"r²SCAN+rVV10": {"before": {"whole_slab": [-5.11, -1.26], "upper_half": [-5.11, -1.26]}, "after": {"whole_slab": [-6.88, -2.95], "upper_half": [-6.89, -2.29]}}, "HSE06": {"before": {"whole_slab": [-5.78, -1.14], "upper_half": [-5.78, -1.14]}, "after": {"whole_slab": [-7.58, -2.87], "upper_half": [-7.59, -2.03]}}}, "rise_of_the_vacuum_level_over_the_held_atoms'_potential": {"r²SCAN+rVV10": 1.76, "RPBE": 1.72, "rev-vdW-DF2": 1.7, "HSE06": 1.8}}, "other_structures": {"others_that_r²SCAN+rVV10_relaxed_to_within_0.01_to_0.2_eV_a_cell": 1, "some_with_other_sites_or_bonds (which needn't be the next lowest)": [{"r²SCAN+rVV10_energy_above_this_one_eV_a_cell": 1.7, "added_atoms": "4 Cl bonded to 3 Y; 1 Cl bonded to 2 Y; 1 Cl bonded to 4 Y, with at least one of those over 0.6 Å above it. Broken bonds of the surface's own: 0."}]}, "structure": {"about": "Relaxed in r²SCAN+rVV10, in Cartesian Å, and without its 89 deepest atoms.", "cell": [[14.966, 0.0, 0.0], [-7.483, 12.961, 0.0], [0.0, 0.0, 30.0]], "added": ["Cl 1.96 11.87 12.20", "Cl -3.78 8.72 12.20", "Cl 1.81 5.32 12.20", "Cl 5.73 11.82 12.11", "Cl -0.11 2.08 12.11", "Cl -5.63 12.01 12.11"], "others": ["O 7.26 8.63 10.99", "O 3.86 1.97 10.99", "O 11.33 2.35 10.99", "O 9.40 5.24 10.88", "O 7.32 2.20 10.88", "O 5.73 5.52 10.88", "O 4.01 8.56 10.82", "O -1.94 12.15 10.81", "O -2.07 5.20 10.81", "Y 9.13 9.70 10.56", "Y 11.32 0.20 10.56", "Y 2.00 3.05 10.56", "Y 9.33 3.05 10.53", "Y 7.65 6.55 10.53", "Y 5.46 3.35 10.53", "Y 3.71 6.46 10.40", "Y 0.03 12.94 10.40", "Y -3.74 6.51 10.40", "Y 7.48 12.96 10.28", "Y 5.61 9.81 10.20", "Y -3.82 12.90 10.20", "Y -1.79 3.19 10.20", "Y -1.94 10.02 10.16", "Y 2.17 9.63 10.16", "Y -0.23 6.27 10.16", "O 0.21 10.66 9.84", "O -1.86 7.81 9.84", "O 1.65 7.45 9.84", "O 3.42 4.32 9.60", "O 9.51 0.79 9.60", "O 9.52 7.83 9.60", "O 3.77 11.15 9.55", "O -4.06 10.64 9.55", "O 0.29 4.11 9.55", "O 7.62 11.00 9.37", "O 13.20 0.86 9.37", "O 1.63 1.09 9.37"]}, "beyond_DFT": {"method": "The RPA is exact exchange and the random-phase approximation's correlation on PBEsol's orbitals, in our DFT code, as single points without spin on the r²SCAN+rVV10 structures, and rSE adds renormalised single excitations. The slabs have one shifted k-point, or 2×2 where that needed a large correction, and 10 Å or more of vacuum, and the response a cutoff of 200 eV, with our DFT code's own corrections for the mesh and that cutoff. A 2×2 mesh moved three such energies by at most 2%, and six with large corrections by 1 to 22% (about 0.02 eV at most). 400 eV moved three on Si(100) by about 1%. These values haven't been checked against measurements.", "k_mesh": "1×1", "reaction": "OH(surface) + HCl(g) → Cl(surface) + H₂O(g)", "mean_from_the_starting_surface_eV": {"RPA": -0.7, "RPA+rSE": -0.64}, "doubts": ["rSE may overbind on a metal with an empty d shell: against 13 measured adsorptions on TiO₂ it did so by a mean 29% (0.23 eV), where the plain RPA erred by 8%."]}, "run_times": ["r²SCAN+rVV10 relaxation of the starting surface in our DFT code, with other functionals' single points (138 atoms): 993 s on 16 vCPUs (AMD EPYC).", "r²SCAN+rVV10 relaxations of a gas in our DFT code, with other functionals' single points, 6 runs (2 to 4 atoms): 29 to 800 s each on 8 vCPUs (AMD EPYC).", "relaxations with the treatment undone, on the learned potential PET-MAD-S (1.6): 118 s on 16 vCPUs (Intel Xeon).", "HSE06 single points in our DFT code, from r²SCAN+rVV10's states, 2 runs (132 to 138 atoms): 5,564 to 6,455 s each on 32 vCPUs (AMD EPYC 9755, Intel Xeon).", "basin hopping on the learned potentials PET-MAD-XS and PET-MAD-S (1.6), 2 runs (132 atoms): 2,079 to 2,835 s each on 16 vCPUs (AMD EPYC).", "r²SCAN+rVV10 relaxations of a coverage's candidates in our DFT code, with other functionals' single points (132 atoms): 5,268 s on 16 vCPUs (AMD EPYC).", "relaxations with a learned potential, and not DFT (132 atoms): 2 s on one shared H100.", "r²SCAN+rVV10 relaxations of the surfaces that products leave behind, in our DFT code, with other functionals' single points (128 atoms): 1,994 s on 16 vCPUs (AMD EPYC 9755).", "the RPA on PBEsol's orbitals, in our DFT code, 4 runs (2 to 138 atoms): 12 to 134 s each on one H100."]}